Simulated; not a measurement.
{"formula": "CeZrGe2O8", "space_group": "I-4m2", "property": "relaxed structure and formation energy", "method": {"name": "r²SCAN", "program": "dft", "known_error": "On oxides and halides in our tests, it missed measured formation enthalpies by 0.07 eV per atom and volumes by 1% on average. Its competing phases and elements may have used any of our builds. Put on one zero, their energies agreed within 0.13 meV per atom in nine of ten, but about one magnetic run in fifty ended in another state."}, "notes": ["A learned potential took the relaxation's first steps, and DFT finished it. No distortion of lower symmetry was looked for, except any that an order of spins or orbitals brings, so the crystal may be unstable against one.", "The hull is built from a list of measured and predicted phases of these elements, in the same method. Most of those were relaxed by a learned potential and then loosely by DFT, which in a few left the potential's cell as it was.", "In our tests the cohesive energies of 22 transition metals missed by 0.4 eV per atom on average, and a compound carries its elements' errors in proportion.", "A label such as Ge1 counts that element's sites, in the structure's order.", "The formation energy is relative to fcc Ce, ω-Zr (lower in r²SCAN than its usual form), diamond Ge and O₂ molecules.", "Our list of phases has no other structure of this formula, so none was compared.", "The gap in r²SCAN is typically 20 to 30% too narrow, by our tests."], "values": {"formation_energy_eV_per_atom": -2.731, "energy_above_hull_meV_per_atom": 53, "cohesive_energy_eV_per_atom": 6.08, "band_gap_eV": 2.28, "gap_is_direct": true, "least_direct_gap_eV": 2.28, "density_g_per_cm3": 5.52, "volume_Å3_per_atom": 12.64, "magnetic_order": "none", "dimensions_of_bonding": 3, "is_polar": false, "nearest_neighbours_Å": {"Ge–O": 1.74, "Zr–O": 2.16, "Ce–O": 2.24}, "neighbours": {"Ce": "8 O (4 at 2.24 and 4 at 2.44 Å)", "Zr": "8 O (4 at 2.16 and 4 at 2.31 Å)", "Ge1": "4 O at 1.75 Å [GeO₄ tetrahedron, angles 99 to 115°]", "Ge2": "4 O at 1.74 Å [GeO₄ tetrahedron, angles 90 to 120°]", "O1": "1 Ge at 1.75 Å, 1 Zr at 2.16 Å (Ge–O–Zr 152°) and 1 Ce at 2.44 Å", "O2": "1 Ge at 1.74 Å, 1 Ce at 2.24 Å and 1 Zr at 2.31 Å"}, "shortest_distances_of_other_pairs_Å": {"Ce–Ge": 3.18, "Zr–Ge": 3.18, "Ce–Zr": 3.8, "Ge–Ge": 3.8}, "lowest_mixture_of_other_formulas": [{"formula": "ZrGeO4", "space_group": "I4_1/a", "share_of_atoms": 0.5, "formation_energy_eV_per_atom": -2.801, "structure_is_from": "the Materials Project"}, {"formula": "CeO2", "space_group": "Fm-3m", "share_of_atoms": 0.25, "formation_energy_eV_per_atom": -3.718, "structure_is_from": "the Materials Project"}, {"formula": "GeO2", "space_group": "P4_2/mnm", "share_of_atoms": 0.25, "formation_energy_eV_per_atom": -1.818, "structure_is_from": "the Materials Project"}], "energy_above_that_mixture_meV_per_atom": 53}, "structure": {"cell": {"a": 6.901, "c": 6.37}, "sites": [["Ce", "2a", 0, 0, 0], ["Zr", "2c", 0, 0.5, 0.25], ["Ge", "2b", 0, 0, 0.5], ["Ge", "2d", 0, 0.5, 0.75], ["O", "8i", 0.1933, 0, 0.679], ["O", "8i", 0.3208, 0, 0.0568]], "relaxed_in": "r²SCAN", "before_relaxation": {"source": "a calculated one from the Alexandria database", "space_group": "I-4m2", "cell": {"a": 6.97, "c": 6.431}, "sites": [["Ce", "2a", 0, 0, 0], ["Zr", "2c", 0, 0.5, 0.25], ["Ge", "2b", 0, 0, 0.5], ["Ge", "2d", 0, 0.5, 0.75], ["O", "8i", 0.1922, 0, 0.681], ["O", "8i", 0.3208, 0, 0.0559]]}}, "notes_on_the_results": {"notes": ["Through its 8 O, Ce shares edges with 4 Zr and 2 Ge, and corners with 4 Ge. Through its 8 O, Zr shares edges with 4 Ce and 2 Ge, and corners with 4 Ge. Through its 4 O, Ge1 shares edges with 2 Ce, and corners with 4 Zr. Through its 4 O, Ge2 shares edges with 2 Zr, and corners with 4 Ce.", "No moments survive from a start with parallel spins.", "The band gap is direct, at the zone-boundary point k = (0.5, 0, 0.5). The conduction bands are as low at the zone-boundary point k = (0.5, 0.5, 0.5), to within 0.01 eV. Here k is in the reciprocal axes of the conventional cell."]}, "run_times": {"relaxation_and_ground_state": ["The learned potential PET-MAD, first guess at the structure, which DFT may not use (12 atoms): 8 s on 4 vCPUs (Intel Xeon).", "r²SCAN single point, 2 runs (12 atoms): 16 s (4×4×4 k-mesh, spin-polarised) and 19 s (256 k-points) on 4 vCPUs (Intel Xeon).", "r²SCAN relaxation (12 atoms, 4×4×4 k-mesh, 5 steps): 15 s on 4 vCPUs (Intel Xeon).", "r²SCAN single point with band energies, 2 runs (12 atoms, 4×4×4 k-mesh): 16 s (bands at 50 k-points) and 20 s (bands at 60 k-points) on 4 vCPUs (Intel Xeon).", "Together these used 6.3 vCPU-minutes."]}}